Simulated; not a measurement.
{"series": "B on Ti's site in different crystals", "what_changes": "the host, in order of its band gap", "about": "These values are gathered from the members' own records, and the series may have further members that aren't given here. A pair of members is compared in the methods that have both. The methods disagree on it if two put it in opposite orders, each by more than any stated margin, and it's otherwise too close to tell if one is within that margin. Signs are counted likewise. A percentage is null where the mean size is within the margin. Agreement between methods doesn't show that they're right.", "quantities": [{"quantity": "the donor level, at which it stops being positive, in eV below the conduction-band bottom", "methods_and_checks": ["Each member is one guest atom in a supercell at one k-point, corrected for the cell's size, and usually by a larger cell in r²SCAN, which in narrow gaps has four. With VASP its structures were searched for in PBEsol and relaxed in r²SCAN, with rVV10 where that is named. The hybrids HSE06 and DD-RSH-CAM, in our DFT code, start mainly from those and from each other's, and r²SCAN's levels are set against HSE06's band edges, so the three aren't independent. Spin–orbit coupling is left out. Where an element has several sites, members may be on different ones. A value that isn't settled is left out, and the members' own records have further doubts. On 104 measured levels r²SCAN was 14% of the gap off on average, which passed our mark. It missed on 3d metals on a site and in Ge. On 105 measured levels HSE06 was 13% of the gap off on average, which passed our mark. It missed on 3d metals on a site, on interstitials and in Ge. On 98 measured levels DD-RSH-CAM was 16% of the gap off on average, which passed our mark. It missed on 3d metals on a site, on interstitials, in Ge, on single acceptors, on interstitial hydrogen and on 3d metals. The tests of the method as it's run here weren't blind: the calculation, and our rules for which values count, were refined after results on those cases had been seen, though nothing was fitted to them. In earlier blind tests against measurement, all three passed our mark on hydrogen and missed it on single donors, and r²SCAN passed it on 3d metals and missed it on single acceptors. A level in the gap is never negative, so the tally of signs says nothing here."], "members": [{"member": "TiO2 (P4_2/mnm)", "note": "It is (+3/−1) in r²SCAN. It is (+2/−1) in HSE06 and DD-RSH-CAM.", "r²SCAN": 2.62, "HSE06": 2.46, "DD-RSH-CAM": 2.77}, {"member": "SrTiO3 (Pm-3m)", "note": "It is (+3/−1) in each method. The host is probably unstable at 0 K.", "r²SCAN": 2.38, "HSE06": 2.32, "DD-RSH-CAM": 2.75}], "agreement": {"margin": 0.05, "all methods": {"on_each_member's_sign": {"agree": 2, "disagree": 0}, "on_each_pair's_order": {"agree": 0, "disagree": 0, "too_close_to_tell": 1}}, "HSE06 against r²SCAN": {"on_each_member's_sign": {"agree": 2, "disagree": 0}, "on_each_pair's_order": {"agree": 1, "disagree": 0}, "mean_difference": -0.11, "mean_absolute_difference_as_percent_of_the_mean_size": 4.4, "mean_absolute_difference_in_changes_between_members_as_percent_of_their_mean_size": 41.7}, "DD-RSH-CAM against r²SCAN": {"on_each_member's_sign": {"agree": 2, "disagree": 0}, "on_each_pair's_order": {"agree": 0, "disagree": 0, "too_close_to_tell": 1}, "mean_difference": 0.26, "mean_absolute_difference_as_percent_of_the_mean_size": 10.4, "mean_absolute_difference_in_changes_between_members_as_percent_of_their_mean_size": 91.7}}}, {"quantity": "the acceptor level, at which it turns negative, in eV above the valence-band top", "methods_and_checks": ["Each member is one guest atom in a supercell at one k-point, corrected for the cell's size, and usually by a larger cell in r²SCAN, which in narrow gaps has four. With VASP its structures were searched for in PBEsol and relaxed in r²SCAN, with rVV10 where that is named. The hybrids HSE06 and DD-RSH-CAM, in our DFT code, start mainly from those and from each other's, and r²SCAN's levels are set against HSE06's band edges, so the three aren't independent. Spin–orbit coupling is left out. Where an element has several sites, members may be on different ones. A value that isn't settled is left out, and the members' own records have further doubts. On 104 measured levels r²SCAN was 14% of the gap off on average, which passed our mark. It missed on 3d metals on a site and in Ge. On 105 measured levels HSE06 was 13% of the gap off on average, which passed our mark. It missed on 3d metals on a site, on interstitials and in Ge. On 98 measured levels DD-RSH-CAM was 16% of the gap off on average, which passed our mark. It missed on 3d metals on a site, on interstitials, in Ge, on single acceptors, on interstitial hydrogen and on 3d metals. The tests of the method as it's run here weren't blind: the calculation, and our rules for which values count, were refined after results on those cases had been seen, though nothing was fitted to them. In earlier blind tests against measurement, all three passed our mark on hydrogen and missed it on single donors, and r²SCAN passed it on 3d metals and missed it on single acceptors. A level in the gap is never negative, so the tally of signs says nothing here."], "members": [{"member": "TiO2 (P4_2/mnm)", "note": "It is (+3/−1) in r²SCAN. It is (+2/−1) in HSE06 and DD-RSH-CAM.", "r²SCAN": 0.76, "HSE06": 0.95, "DD-RSH-CAM": 1.34}, {"member": "SrTiO3 (Pm-3m)", "note": "It is (+3/−1) in each method. The host is probably unstable at 0 K.", "r²SCAN": 0.95, "HSE06": 1.01, "DD-RSH-CAM": 1.52}], "agreement": {"margin": 0.05, "all methods": {"on_each_member's_sign": {"agree": 2, "disagree": 0}, "on_each_pair's_order": {"agree": 1, "disagree": 0}}, "HSE06 against r²SCAN": {"on_each_member's_sign": {"agree": 2, "disagree": 0}, "on_each_pair's_order": {"agree": 1, "disagree": 0}, "mean_difference": 0.125, "mean_absolute_difference_as_percent_of_the_mean_size": 14.6, "mean_absolute_difference_in_changes_between_members_as_percent_of_their_mean_size": 68.4}, "DD-RSH-CAM against r²SCAN": {"on_each_member's_sign": {"agree": 2, "disagree": 0}, "on_each_pair's_order": {"agree": 1, "disagree": 0}, "mean_difference": 0.575, "mean_absolute_difference_as_percent_of_the_mean_size": 67.3, "mean_absolute_difference_in_changes_between_members_as_percent_of_their_mean_size": 5.3}}}, {"quantity": "formation energy from the elements at 0 K, with the Fermi level in mid-gap, in eV", "methods_and_checks": ["The guest comes from its element at 0 K, and any atom that it replaces returns to its own, so no compound limits their chemical potentials. The Fermi level is in the middle of HSE06's gap, and each method has its own lowest charge there. The elements have r²SCAN's structures and magnetic orders in each method, but for weak moments and moves worth under 0.05 eV, and any change that r²SCAN found in a larger supercell is added in each. Unless it's noted otherwise, the r²SCAN and rev-vdW-DF2 values are VASP's, shifted by our DFT code's difference from it on single points in r²SCAN. The HSE06 value comes from the same code and supercells as its levels, with no dispersion forces. The rev-vdW-DF2 value comes from single points in VASP on r²SCAN's structures and spins, at each charge within 0.5 eV of the lowest in r²SCAN. HSE06's and rev-vdW-DF2's formation energies haven't been checked against measurements."], "members": [{"member": "TiO2 (P4_2/mnm)", "note": "HSE06's value rests on elemental Ti, and a hybrid is poorly suited to a metal with partly filled d bands.", "r²SCAN": 4.38, "HSE06": 4.35, "rev-vdW-DF2": 3.94}, {"member": "BaTiO3 (P4mm)", "note": "HSE06's value rests on elemental Ti, and a hybrid is poorly suited to a metal with partly filled d bands. The host is probably unstable at 0 K.", "r²SCAN": 4.63, "HSE06": 4.29, "rev-vdW-DF2": 4.41}, {"member": "SrTiO3 (Pm-3m)", "note": "HSE06's value rests on elemental Ti, and a hybrid is poorly suited to a metal with partly filled d bands. The host is probably unstable at 0 K.", "r²SCAN": 5.07, "HSE06": 4.84, "rev-vdW-DF2": 4.72}, {"member": "TiO2 (I4_1/amd)", "r²SCAN": 5.36, "rev-vdW-DF2": 4.88}, {"member": "BaTiO3 (R3m)", "note": "HSE06's value rests on elemental Ti, and a hybrid is poorly suited to a metal with partly filled d bands.", "r²SCAN": 4.63, "HSE06": 4.34, "rev-vdW-DF2": 4.41}], "agreement": {"margin": 0.1, "all methods": {"on_each_member's_sign": {"agree": 5, "disagree": 0}, "on_each_pair's_order": {"agree": 7, "disagree": 0, "too_close_to_tell": 3}}, "rev-vdW-DF2 against r²SCAN": {"on_each_member's_sign": {"agree": 5, "disagree": 0}, "on_each_pair's_order": {"agree": 9, "disagree": 0, "too_close_to_tell": 1}, "mean_difference": -0.342, "mean_absolute_difference_as_percent_of_the_mean_size": 7.1, "mean_absolute_difference_in_changes_between_members_as_percent_of_their_mean_size": 30.8}, "HSE06 against r²SCAN": {"on_each_member's_sign": {"agree": 4, "disagree": 0}, "on_each_pair's_order": {"agree": 3, "disagree": 0, "too_close_to_tell": 3}, "mean_difference": -0.223, "mean_absolute_difference_as_percent_of_the_mean_size": 4.8, "mean_absolute_difference_in_changes_between_members_as_percent_of_their_mean_size": 47.8}}}]}